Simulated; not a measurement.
{"formula": "Li2MgCdBi2", "space_group": "P-4m2", "property": "band gap", "method": {"name": "HSE06, without phonons or spin–orbit coupling, but for the values that name the coupling", "program": "dft", "known_error": "In our tests on 27 semiconductors to which it gave under 1 eV, HSE06 missed the measured gap by 0.2 eV on average."}, "notes": ["The change that spin–orbit coupling makes to the gap is from HSE06 made self-consistent with it.", "In our tests on 16 gaps under 4 eV, HSE06 with the coupling was 0.2 eV narrower than measured on average, and it can be 1 eV narrower in an ionic crystal."], "caution": "Some of these results are doubtful; see the notes after them.", "values": {"band_gap_eV": 0.35, "gap_type": "direct", "valence_top_at": "Γ", "conduction_bottom_at": "Γ", "least_direct_gap_eV": 0.35, "band_gap_with_spin_orbit_eV": 0.0}, "structure": {"cell": {"a": 4.799, "c": 6.775}, "sites": [["Li", "1a", 0, 0, 0], ["Li", "1c", 0.5, 0.5, 0.5], ["Mg", "1b", 0.5, 0.5, 0], ["Cd", "1d", 0, 0, 0.5], ["Bi", "2g", 0, 0.5, 0.2449]], "relaxed_in": "r²SCAN+rVV10", "starting_structure": "a calculated one, made by putting other elements into a structure from the Materials Project or the Crystallography Open Database and relaxing it with the learned potential PET-OMat"}, "ground_state": {"method": "r²SCAN+rVV10", "program": "dft", "energy_above_hull_meV_per_atom": 5, "band_gap_eV": 0.24, "band_gap_with_spin_orbit_eV": 0.0, "magnetic_order": "none"}, "notes_on_the_results": {"notes": ["With the coupling, any gap is under 0.05 eV."]}, "run_times": {"this_property": ["HSE06 single point with band energies, 4 runs (6 atoms, 108 k-points): from 12 s to 37 s (both of those: bands at 3 k-points) on 16 vCPUs, summing to 97 s.", "HSE06+SOC single point with band energies (6 atoms, 108 k-points, bands at 1 k-point): 1.7 min on 16 vCPUs (Intel Xeon).", "Together these used 53 vCPU-minutes."]}}